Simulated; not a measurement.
{"formula": "C16H15N3S2", "space_group": "P-1", "property": "relaxed structure and formation energy", "method": {"name": "r²SCAN+rVV10", "program": "dft", "known_error": "On molecular and organic crystals with hydrogen in our tests, none with a Hubbard U, it put 14 formation energies 0.1 eV per atom below their measured enthalpies, and made volumes 5% too small, on average. Its competing phases and elements may have used any of our builds. Put on one zero, their energies agreed within 0.13 meV per atom in nine of ten, but about one magnetic run in fifty ended in another state."}, "notes": ["The hull is built from a list of measured and predicted phases of these elements, in the same method. Most of those were relaxed by a learned potential and then loosely by DFT, which in a few left the potential's cell as it was.", "The formation energy leaves out zero-point energy, which matters with so much hydrogen, and in our tests those of compounds rich in N–H bonds lay 0.06 to 0.19 eV per atom below their measured enthalpies.", "The cohesive energy is relative to free atoms, and not to free molecules.", "An organic compound can lie far above the hull and still keep, since its bonds change only over high barriers.", "The groups are judged by their atoms' distances, and leave out bonds to metals.", "A label such as C1 counts that element's sites, in the structure's order.", "The formation energy is relative to graphite, H₂ molecules, N₂ molecules and orthorhombic S₈.", "Our list of phases has no other structure of this formula, so none was compared.", "In a crystal of molecules, the gap in r²SCAN+rVV10 was typically 35 to 45% narrower than by G₀W₀ in our tests."], "structure": {"cell": {"a": 5.263, "b": 10.16, "c": 14.437, "alpha": 75.03, "beta": 83.38, "gamma": 77.45}, "sites": [["C", "2i", -0.0045, 0.1452, 0.3945], ["C", "2i", 0.0285, 0.1175, 0.8515], ["C", "2i", 0.0411, 0.2686, 0.513], ["C", "2i", 0.1291, 0.1586, 0.4677], ["C", "2i", 0.1832, 0.6341, 0.5195], ["C", "2i", 0.1695, 0.2852, 0.5916], ["C", "2i", 0.2279, 0.7576, 0.6363], ["C", "2i", 0.2374, 0.4399, 0.1937], ["C", "2i", 0.3155, 0.6466, 0.5935], ["C", "2i", 0.2947, 0.3084, 0.1759], ["C", "2i", 0.3142, 0.6336, 0.9104], ["C", "2i", 0.3976, 0.8738, 0.8937], ["C", "2i", 0.3912, 0.2054, 0.6295], ["C", "2i", 0.3865, 0.505, 0.8887], ["C", "2i", 0.4756, 0.7305, 0.8772], ["C", "2i", 0.4944, 0.7643, 0.2956], ["H", "2i", 0.0632, 0.0582, 0.3614], ["H", "2i", 0.0591, 0.4723, 0.235], ["H", "2i", 0.0765, 0.3729, 0.6218], ["H", "2i", 0.135, 0.6591, 0.953], ["H", "2i", 0.1634, 0.2367, 0.2035], ["H", "2i", 0.2537, 0.5487, 0.4851], ["H", "2i", 0.2647, 0.7065, 0.1763], ["H", "2i", 0.3008, 0.0815, 0.4916], ["H", "2i", 0.2645, 0.4274, 0.9129], ["H", "2i", 0.3342, 0.7689, 0.6928], ["H", "2i", 0.321, 0.8728, 0.9675], ["H", "2i", 0.4125, 0.3274, 0.7309], ["H", "2i", 0.4898, 0.5713, 0.6174], ["H", "2i", 0.4422, 0.0699, 0.1241], ["H", "2i", 0.4945, 0.116, 0.6034], ["N", "2i", 0.1827, 0.8024, 0.1928], ["N", "2i", 0.2821, 0.8435, 0.2607], ["N", "2i", 0.3934, 0.5321, 0.1628], ["S", "2i", 0.1346, 0.9614, 0.8151], ["S", "2i", 0.169, 0.1651, 0.9317]], "relaxed_in": "r²SCAN+rVV10", "before_relaxation": {"source": "a measured one from the Crystallography Open Database", "space_group": "P-1", "cell": {"a": 5.378, "b": 10.157, "c": 14.549, "alpha": 77.31, "beta": 84.74, "gamma": 78.19}, "sites": [["C", "2i", 0.0018, 0.1426, 0.3958], ["C", "2i", 0.0283, 0.127, 0.8529], ["C", "2i", 0.0516, 0.265, 0.5163], ["C", "2i", 0.1351, 0.157, 0.4686], ["C", "2i", 0.1683, 0.6405, 0.5135], ["C", "2i", 0.1838, 0.2829, 0.5949], ["C", "2i", 0.216, 0.7633, 0.6325], ["C", "2i", 0.2412, 0.4219, 0.1965], ["C", "2i", 0.3, 0.6543, 0.5875], ["C", "2i", 0.305, 0.2908, 0.177], ["C", "2i", 0.3258, 0.6445, 0.9072], ["C", "2i", 0.3882, 0.8875, 0.8954], ["C", "2i", 0.3962, 0.2038, 0.6325], ["C", "2i", 0.4039, 0.5161, 0.8843], ["C", "2i", 0.4737, 0.7441, 0.8761], ["C", "2i", 0.4846, 0.7638, 0.2928], ["H", "2i", 0.0599, 0.0677, 0.3651], ["H", "2i", 0.0888, 0.4441, 0.233], ["H", "2i", 0.1107, 0.3595, 0.6224], ["H", "2i", 0.1723, 0.6639, 0.9438], ["H", "2i", 0.1978, 0.2258, 0.1998], ["H", "2i", 0.2283, 0.5659, 0.4827], ["H", "2i", 0.249, 0.7148, 0.1794], ["H", "2i", 0.2861, 0.0926, 0.4867], ["H", "2i", 0.3001, 0.4492, 0.906], ["H", "2i", 0.3074, 0.7733, 0.6826], ["H", "2i", 0.3275, 0.8836, 0.9621], ["H", "2i", 0.4421, 0.3154, 0.7318], ["H", "2i", 0.4484, 0.5889, 0.6072], ["H", "2i", 0.4702, 0.0612, 0.1181], ["H", "2i", 0.4705, 0.1236, 0.6091], ["N", "2i", 0.1775, 0.796, 0.1909], ["N", "2i", 0.2786, 0.8418, 0.2592], ["N", "2i", 0.3823, 0.5182, 0.1668], ["S", "2i", 0.1312, 0.9691, 0.817], ["S", "2i", 0.1668, 0.1796, 0.9322]]}}, "values": {"formation_energy_eV_per_atom": 0.033, "energy_above_hull_meV_per_atom": 234, "cohesive_energy_eV_per_atom": 4.94, "band_gap_eV": 2.1, "gap_is_direct": false, "least_direct_gap_eV": 2.13, "density_g_per_cm3": 1.43, "volume_Å3_per_atom": 10.09, "magnetic_order": "none", "covalent_groups_of_non_metals_per_formula_unit": {"C16H15N3S2": 1}, "dimensions_of_bonding": 0, "is_polar": false, "nearest_neighbours_Å": {"H–N": 1.05, "C–H": 1.08, "C–N": 1.3, "C–C": 1.35, "C–S": 1.66}, "neighbours": {"C1, C4, C5, C6, C7, C9, C10, C11 and C13": "1 H at 1.08 to 1.09 Å and 2 C at 1.35 to 1.45 Å (C–C–C 119 to 127°)", "C2": "1 N at 1.34 Å and 2 S at 1.66 and 1.76 Å", "C3 and C15": "3 C at 1.39 to 1.50 Å", "C8, C14 and C16": "1 H at 1.09 Å, 1 N at 1.30 to 1.34 Å and 1 C at 1.39 to 1.42 Å (N–C–C 120 to 123°)", "C12": "2 H at 1.09 Å (110° apart), 1 C at 1.50 Å and 1 S at 1.82 Å (C–C–S 105°)", "H1, H2, H3, H4, H5, H6, H8, H9, H10, H11, H12, H13, H14 and H15": "1 C at 1.08 to 1.09 Å", "H7": "1 N at 1.05 Å, facing 1 N at 1.81 Å (N–H···N 173°)", "N1": "1 H at 1.05 Å, 1 C at 1.34 Å and 1 N at 1.35 Å (C–N–N 120°)", "N2": "1 C at 1.30 Å and 1 N at 1.35 Å (C–N–N 116°)", "N3": "2 C at 1.34 Å (118° apart)", "S1": "2 C at 1.76 and 1.82 Å (102° apart)", "S2": "1 C at 1.66 Å"}, "lowest_mixture_of_other_formulas": [{"formula": "C", "share_of_atoms": 0.424}, {"formula": "(NH4)2S", "space_group": "Fm-3m", "share_of_atoms": 0.42, "formation_energy_eV_per_atom": -0.377, "structure_is_from": "OQMD"}, {"formula": "CH4", "space_group": "I-43m", "share_of_atoms": 0.104, "formation_energy_eV_per_atom": -0.258, "structure_is_from": "the Materials Project"}, {"formula": "(NH4)2S5", "space_group": "P2_1/c", "share_of_atoms": 0.052, "formation_energy_eV_per_atom": -0.3, "structure_is_from": "the Materials Project"}], "energy_above_that_mixture_meV_per_atom": 234}, "measured": ["Measured at 100 K: a = 5.378 Å, b = 10.157 Å, c = 14.549 Å, α = 77.31°, β = 84.74° and γ = 78.19° (Low et al., Acta Crystallographica E, 2013; COD 2237383). The relaxed volume is 4.2% smaller. In the measured cell, the relaxed fractional coordinates put every atom but H within 0.18 Å of its measured place, and every H within 0.32 Å. A measured place of H is often rough, above all where it was found with X-rays, which hardly see H and put it too near the atom that it is bonded to."], "notes_on_the_results": {"notes": ["DFT reaches this structure both by itself and after a learned potential has taken the relaxation's first steps. No distortion of lower symmetry was looked for, except any that an order of spins or orbitals brings, so the crystal may be unstable against one.", "The strongest bonds, judged by their lengths, form separate C₁₆H₁₅N₃S₂ groups, and the shortest contact between those is H–N at 1.81 Å. Between atoms other than H it is N–N at 2.85 Å.", "No moments survive from a start with parallel spins.", "The band gap is indirect, from the zone-boundary point k = (0.5, 0, 0.5) to the zone-boundary point k = (0.5, 0.5, 0). The least direct gap lies at the zone-boundary point k = (0.5, 0.5, 0). Here k is in the reciprocal axes of the conventional cell."]}, "run_times": {"relaxation_and_ground_state": ["The learned potential PET-MAD, first guess at the structure, which DFT may not use (72 atoms): 46 s on 4 vCPUs (AMD EPYC).", "r²SCAN+rVV10 single point, 2 runs (72 atoms, 16 k-points, spin-polarised): 17 to 21 s each on 16 vCPUs.", "r²SCAN+rVV10 relaxation, 4 runs (72 atoms): from 13 s (16 k-points, 2 steps) to 36 s (16 k-points, 14 steps) on 16 vCPUs (AMD EPYC), summing to 1.8 min.", "r²SCAN+rVV10 single point with band energies, 2 runs (72 atoms, 16 k-points): 15 s (bands at 29 k-points) and 33 s (bands at 80 k-points) on 16 vCPUs (AMD EPYC).", "Together these used 55 vCPU-minutes."]}}